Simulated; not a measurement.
{"formula": "C12H22O4Pb", "space_group": "P-1", "property": "orbital make-up of the electronic states", "method": {"name": "r²SCAN+rVV10, with Löwdin's projections of the states", "program": "our DFT code", "known_error": "In our tests on 61 crystals, our DFT code and VASP agreed within 0.05 eV on a centre and 1 point on a share nine times in ten, but another choice of orbitals often changes a share by 10 to 60% of itself, and typically moves a centre by 0.1 eV, or by 0.3 for an early metal's d and 0.7 for a metal's p."}, "notes": ["Our DFT code projects the states on free atoms' orbitals, made orthogonal by Löwdin's method, and our own script averages over energy, so counts and shares are approximate.", "A shell's centre is the mean energy of the middle 80% of its filled states, over all its element's atoms, and its marks are the means around their 10% and 90% points. Its count includes its share of the bonds, so a formally empty shell has one too.", "What a shell has below the lowest energy that is counted, as in the 2s bands of N, O and F, is left out, so its count can be short.", "Energies are from the valence-band top, and states are counted down to −12 eV, or −17 for Pb 6s. A shell may have gaps between its marks, so its centre is a mean and needn't be a level. Weight in a distant band can pull a mark far out, and the centre too.", "The shares of the highest filled and the lowest empty state are means over any states that are degenerate with them. Those within 0.3 eV can differ, since a flatter band nearby can outweigh that state.", "The rest of the states lies in shells that aren't named, such as most elements' outer s, or in no orbital, as between the atoms.", "These states are calculated without spin–orbit coupling, which would split Pb 6p.", "The remaining notes are on the crystal's structure and ground state.", "The gap in r²SCAN+rVV10 is typically 20 to 30% too narrow, by our tests.", "With spin–orbit coupling a gap in r²SCAN+rVV10 is usually too narrow, so it needn't be nearer the real one than the gap without."], "caution": "The crystal's structure or ground state is in some doubt; see the notes after the results.", "values": {"filled_shells": {"Pb 6s": {"electrons_per_atom": 1.9, "centre_eV": -4.96, "lower_mark_eV": -8.3, "upper_mark_eV": -0.4}, "Pb 6p": {"electrons_per_atom": 0.9, "centre_eV": -3.18, "lower_mark_eV": -7.4, "upper_mark_eV": -0.5}, "H 1s": {"electrons_per_atom": 0.7, "centre_eV": -4.41, "lower_mark_eV": -9.3, "upper_mark_eV": -2.1}, "C 2p": {"electrons_per_atom": 2.9, "centre_eV": -4.29, "lower_mark_eV": -7.6, "upper_mark_eV": -2.1}, "O 2p": {"electrons_per_atom": 4.7, "centre_eV": -3.03, "lower_mark_eV": -7.0, "upper_mark_eV": -0.6}}, "shares_within_0.3_eV_of_the_valence_band_top_percent": {"O 2p": 67, "Pb 6s": 14, "C 2p": 10, "Pb 6p": 5, "H 1s": 1, "the rest": 3}, "shares_within_0.3_eV_of_the_conduction_band_bottom_percent": {"Pb 6p": 37, "C 2p": 31, "O 2p": 20, "H 1s": 2, "Pb 6s": 1, "the rest": 9}, "shares_of_the_highest_filled_state_percent": {"O 2p": 64, "Pb 6s": 17, "C 2p": 9, "Pb 6p": 5, "H 1s": 1, "the rest": 3}, "shares_of_the_lowest_empty_state_percent": {"Pb 6p": 42, "C 2p": 27, "O 2p": 19, "Pb 6s": 2, "H 1s": 1, "the rest": 10}}, "structure": {"cell": {"a": 4.591, "b": 7.131, "c": 20.38, "alpha": 93.45, "beta": 85.18, "gamma": 90.31}, "sites": [["Pb", "2i", 0.2206, 0.2479, 0.4647], ["H", "2i", 0.0497, 0.0633, 0.2256], ["H", "2i", 0.031, 0.1933, 0.9926], ["H", "2i", 0.1108, 0.0496, 0.099], ["H", "2i", 0.1269, 0.8091, 0.301], ["H", "2i", 0.1872, 0.2919, 0.2261], ["H", "2i", 0.1868, 0.6291, 0.9638], ["H", "2i", 0.1576, 0.7794, 0.1744], ["H", "2i", 0.2302, 0.6105, 0.8371], ["H", "2i", 0.2342, 0.2825, 0.0999], ["H", "2i", 0.2808, 0.5884, 0.7123], ["H", "2i", 0.2474, 0.5744, 0.2993], ["H", "2i", 0.2422, 0.3463, 0.8908], ["H", "2i", 0.2936, 0.5507, 0.1742], ["H", "2i", 0.3074, 0.8645, 0.9659], ["H", "2i", 0.3613, 0.8411, 0.8387], ["H", "2i", 0.2844, 0.3285, 0.7652], ["H", "2i", 0.423, 0.8132, 0.7127], ["H", "2i", 0.3376, 0.332, 0.637], ["H", "2i", 0.4436, 0.6842, 0.0666], ["H", "2i", 0.3947, 0.121, 0.8929], ["H", "2i", 0.4306, 0.0905, 0.6392], ["H", "2i", 0.4223, 0.1, 0.7645], ["C", "2i", 0.0365, 0.1957, 0.0994], ["C", "2i", 0.0156, 0.7893, 0.7749], ["C", "2i", 0.0866, 0.764, 0.6494], ["C", "2i", 0.1142, 0.7748, 0.9629], ["C", "2i", 0.1601, 0.7575, 0.8378], ["C", "2i", 0.2161, 0.7364, 0.7135], ["C", "2i", 0.2774, 0.7486, 0.4224], ["C", "2i", 0.3221, 0.7206, 0.2991], ["C", "2i", 0.3602, 0.6985, 0.1737], ["C", "2i", 0.4816, 0.7669, 0.3611], ["C", "2i", 0.4486, 0.2697, 0.8894], ["C", "2i", 0.5121, 0.752, 0.2358], ["O", "2i", 0.1721, 0.5902, 0.4348], ["O", "2i", 0.1703, 0.173, 0.3495], ["O", "2i", 0.2107, 0.8934, 0.4602], ["O", "2i", 0.2326, 0.7202, 0.5948]], "relaxed_in": "r²SCAN+rVV10", "starting_structure": "a measured one from the Crystallography Open Database"}, "ground_state": {"method": "r²SCAN+rVV10", "program": "our DFT code", "energy_above_hull_meV_per_atom": 56, "magnetic_order": "none"}, "notes_on_the_results": {"notes": ["The remaining notes are on the crystal's structure and ground state.", "The crystal's relaxation moved far from the starting structure.", "Its volume ends 9% smaller than in the measured structure from which it began. The calculation leaves out thermal and zero-point expansion."]}, "run_times": {"this_property": ["Our DFT code, r²SCAN+rVV10 single point with density of states (78 atoms, 72 k-points, 288-point k-mesh for the density of states): 6.3 min on 16 vCPUs (AMD EPYC)."]}}